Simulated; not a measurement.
{"material": "amorphous SiO₂/largely crystalline HfO₂ with an oxide layer of 50% Ba and 50% Li", "family": "dipole layers between amorphous silica and largely crystalline hafnia", "design": {"dopant": "Li", "codopant": "Ba", "share": 50}, "added_cations_1e14_per_cm2": {"Ba": 3.63, "Li": 3.63}, "method": "Learned potentials made this structure. NEP89 quenched the two films, and PET-MAD relaxed them, and then, with every mass set to 25 u, melted the middle of the stack at 5000 K, held it at 3200 K for 4.5 ps, cooled it to 1400 K in 9 ps and then to 100 K, and relaxed it. r²SCAN at 500 eV (PAW, Γ point, dipole correction) then relaxed it for up to 12 steps, towards 0.12 eV/Å. Atoms tagged 0 stayed where the potentials put them, and those tagged 2 moved as one body. The undoped stacks' and crystalline oxides' values were calculated beforehand in the DFT code, with the same PAW files. A threshold shift is the vacuum step of a blank, which is the same stack with a layer of HfO₂, less this stack's.", "check_against_measurements": "This method missed its check: for six elements, differences between mean shifts were 0.32 V off, where 0.25 was allowed and predicting no change gives 0.44. That supports a large change's direction, and not its size. The other quantities are unchecked. No measured shift was compared for Ba. No measured shift was compared for Li.", "limits": "There is no silicon channel, gate metal or fixed charge, and the layer was put at the interface by hand. The potentials have no explicit long-range electrostatics. PET-MAD's energies favour large dipoles more than r²SCAN's do, so it probably exaggerates differences between layers. The slab's free faces can set its gap. The melt's height is fixed by an assumed volume for each oxide, which the added thickness mostly repeats.", "note": "This is one small glass. Its step scatters from glass to glass by 0.6 to 1.2 V, depending on the layer, so only the mean of many is a prediction. A state's shares are as the DFT code divides it among the atoms, and another division would give other shares.", "zero_of_the_shifts": "The blank only adds HfO₂ to HfO₂, which should shift nothing, yet its vacuum step lies 0.26 ± 0.05 V from that of the stack with no layer, for an unknown cause. So the zero of these shifts is unsure by about that much, and those from the blank were mostly more negative than the measured ones.", "threshold_shift_of_all_cells_V": {"mean": -1.158, "standard_error": 0.077, "cells": 126, "mean_from_the_stack_with_no_layer": -0.893}, "r2SCAN": {"vacuum_step_hafnia_less_silica_eV": -0.525, "slab_gap_eV": 3.901, "highest_filled_state_shares": {"O": 0.92, "Si": 0.02, "Hf": 0.03, "Ba": 0.01, "Li": 0.01}, "lowest_empty_state_shares": {"O": 0.39, "Si": 0.0, "Hf": 0.61, "Ba": 0.0, "Li": 0.0}, "threshold_shift_V": -1.399, "largest_force_left_eV_per_angstrom": 0.127, "dopants": {"Ba": {"effective_coordination_number": 5.74, "oxygen_bond_angstrom": 2.694, "share_of_its_oxygens_on_Si": 0.65, "share_of_its_oxygens_on_Hf": 0.47}, "Li": {"effective_coordination_number": 3.17, "oxygen_bond_angstrom": 2.007, "share_of_its_oxygens_on_Si": 0.62, "share_of_its_oxygens_on_Hf": 0.54}}, "Si_O_Si_bridges": 43, "oxygens_on_one_Si": 10, "O_O_bonds": 0}, "structure_from_the_learned_potentials": {"cell_angstrom": [10.5, 10.5, 29.0], "elements": "O O O O O Si O Si O O O O Si O Si O Si O Si O O O O Si O Si Si Si O Si O O O Si O Si Si O Si Si O O Si O O Si O Si O O O O O O O Si Si O O O O Si O O O O O O Si O O Si O O O O Hf O Hf Hf Hf Hf O O O O O O O Hf O O O O O O Hf O Hf Hf O O O O O O Hf O O O O Hf O Hf O O O Hf O Hf O O O O Hf O O O O O Hf Hf Hf O O Hf Hf O O Hf O Hf Hf Hf Ba O Li O Ba Li O Ba O O Li O Li Ba", "tags": "11101000101010011001111111101001000111111101001000110011101000000100001011211122222121222121112122121111212211212121222222112212221211111211211211111111111111", "positions_angstrom": [[3.858, 2.117, 10.143], [2.559, 7.842, 10.248], [6.306, 8.28, 11.551], [7.817, 4.798, 8.226], [0.306, 5.027, 12.04], [1.522, 1.25, 6.475], [5.402, 3.393, 7.969], [4.64, 0.647, 6.606], [8.209, 7.798, 14.395], [2.52, 8.545, 5.655], [4.188, 4.639, 10.03], [1.077, 5.396, 6.956], [4.322, 0.677, 9.636], [9.558, 6.74, 8.187], [8.636, 4.002, 7.069], [9.764, 0.796, 9.604], [5.308, 9.584, 11.924], [3.071, 0.876, 6.361], [10.462, 2.067, 8.828], [5.802, 10.349, 13.21], [3.668, 9.332, 12.026], [7.457, 6.926, 9.688], [7.556, 0.475, 17.867], [9.21, 5.403, 11.978], [0.106, 2.59, 12.7], [2.189, 8.639, 11.699], [9.418, 7.674, 15.412], [1.106, 8.886, 6.372], [8.82, 6.999, 11.895], [4.436, 5.568, 5.974], [0.708, 10.421, 5.912], [0.527, 3.009, 10.065], [4.964, 9.688, 5.972], [10.241, 6.297, 6.767], [1.336, 2.779, 5.869], [10.285, 1.127, 13.44], [1.911, 7.979, 14.696], [9.377, 0.426, 12.197], [3.925, 3.403, 11.17], [9.883, 10.204, 10.848], [0.324, 8.351, 14.956], [9.035, 4.945, 10.39], [2.011, 4.146, 6.502], [0.856, 9.497, 11.152], [1.316, 8.785, 7.999], [4.153, 4.334, 8.453], [2.434, 3.554, 11.792], [5.995, 3.208, 6.444], [0.04, 7.7, 5.989], [4.352, 5.691, 7.594], [1.931, 7.736, 13.02], [8.257, 4.657, 12.992], [7.597, 3.036, 6.339], [9.241, 5.176, 6.1], [3.006, 10.253, 9.451], [0.822, 3.525, 11.606], [7.813, 7.9, 11.006], [9.753, 3.099, 7.81], [8.697, 9.14, 10.484], [5.626, 4.54, 5.58], [3.855, 8.33, 7.894], [4.02, 8.399, 6.264], [4.667, 7.1, 5.528], [5.421, 1.825, 5.84], [1.115, 1.322, 8.02], [5.443, 0.032, 10.594], [2.792, 3.655, 7.855], [5.012, 0.698, 8.19], [2.661, 8.774, 8.916], [3.067, 4.83, 5.46], [4.99, 3.256, 12.307], [8.626, 5.834, 9.155], [2.175, 1.414, 16.117], [9.231, 3.11, 19.735], [2.271, 2.06, 23.539], [5.849, 3.141, 19.369], [4.246, 9.69, 19.295], [5.998, 8.415, 19.293], [7.521, 8.458, 23.112], [2.269, 5.872, 22.017], [0.52, 8.459, 23.115], [0.521, 3.208, 23.114], [7.521, 6.985, 21.724], [9.243, 0.442, 19.906], [0.52, 9.71, 21.53], [0.272, 0.346, 17.88], [0.521, 1.736, 21.724], [5.772, 7.313, 23.538], [0.521, 4.459, 21.532], [5.543, 6.835, 18.125], [9.268, 9.752, 23.485], [5.696, 7.571, 16.344], [2.275, 5.613, 19.806], [3.66, 7.99, 18.313], [9.27, 2.06, 23.538], [5.898, 1.949, 15.69], [4.021, 8.458, 23.115], [7.52, 1.735, 21.724], [5.798, 1.82, 17.597], [5.77, 5.871, 22.016], [9.526, 6.13, 15.978], [2.17, 3.038, 19.655], [5.723, 5.592, 19.903], [8.973, 8.408, 16.828], [2.27, 7.311, 23.54], [9.072, 8.406, 19.443], [5.77, 0.622, 22.014], [9.27, 7.311, 23.54], [5.799, 0.403, 19.942], [2.852, 9.182, 15.139], [4.018, 4.458, 21.533], [0.348, 9.556, 19.368], [7.52, 9.709, 21.528], [2.294, 6.558, 17.777], [4.019, 9.708, 21.531], [4.686, 0.008, 17.567], [2.268, 9.753, 23.488], [2.27, 0.623, 22.015], [0.521, 6.986, 21.725], [9.27, 0.623, 22.013], [5.77, 2.062, 23.539], [5.77, 4.503, 23.49], [0.862, 7.922, 18.367], [0.371, 2.911, 17.737], [7.52, 3.207, 23.115], [4.021, 1.736, 21.725], [9.322, 5.65, 19.85], [4.02, 6.984, 21.728], [7.518, 4.458, 21.531], [2.267, 4.502, 23.491], [7.49, 4.34, 19.354], [9.271, 5.872, 22.015], [7.51, 9.717, 19.454], [4.049, 5.392, 17.809], [3.905, 2.589, 17.934], [2.036, 1.655, 17.952], [4.002, 4.074, 19.4], [9.27, 4.501, 23.488], [2.32, 0.045, 19.581], [9.196, 1.794, 18.225], [5.771, 9.753, 23.488], [0.53, 4.208, 19.462], [9.435, 6.832, 18.09], [4.02, 3.207, 23.116], [6.982, 5.648, 15.062], [2.205, 6.729, 15.744], [0.058, 4.522, 16.263], [0.541, 5.448, 17.85], [7.141, 9.882, 15.416], [5.517, 6.887, 9.21], [9.204, 1.286, 14.615], [3.546, 1.213, 14.134], [1.149, 0.384, 13.681], [7.723, 3.095, 17.659], [1.17, 10.4, 15.504], [7.474, 5.937, 17.973], [4.147, 8.844, 16.402], [7.257, 2.232, 13.02]]}, "structure_after_r2SCAN": {"cell_angstrom": [10.5, 10.5, 29.0], "elements": "O O O O O Si O Si O O O O Si O Si O Si O Si O O O O Si O Si Si Si O Si O O O Si O Si Si O Si Si O O Si O O Si O Si O O O O O O O Si Si O O O O Si O O O O O O Si O O Si O O O O Hf O Hf Hf Hf Hf O O O O O O O Hf O O O O O O Hf O Hf Hf O O O O O O Hf O O O O Hf O Hf O O O Hf O Hf O O O O Hf O O O O O Hf Hf Hf O O Hf Hf O O Hf O Hf Hf Hf Ba O Li O Ba Li O Ba O O Li O Li Ba", "tags": "11101000101010011001111111101001000111111101001000110011101000000100001011211122222121222121112122121111212211212121222222112212221211111211211211111111111111", "positions_angstrom": [[3.924, 2.1, 10.173], [2.565, 7.834, 10.241], [6.331, 8.227, 11.549], [7.817, 4.798, 8.226], [0.421, 5.081, 11.962], [1.522, 1.25, 6.475], [5.402, 3.393, 7.969], [4.64, 0.647, 6.606], [8.283, 8.094, 14.186], [2.52, 8.545, 5.655], [4.218, 4.656, 10.035], [1.077, 5.396, 6.956], [4.341, 0.652, 9.631], [9.558, 6.74, 8.187], [8.636, 4.002, 7.069], [9.764, 0.832, 9.636], [5.358, 9.588, 11.892], [3.071, 0.876, 6.361], [10.462, 2.067, 8.828], [5.86, 10.415, 13.131], [3.726, 9.327, 11.981], [7.482, 6.901, 9.761], [7.73, 0.857, 17.66], [9.327, 5.452, 11.934], [0.054, 2.669, 12.605], [2.225, 8.674, 11.656], [9.486, 8.021, 15.21], [1.106, 8.886, 6.372], [8.988, 7.053, 11.83], [4.436, 5.568, 5.974], [0.708, 10.421, 5.912], [0.589, 3.037, 10.013], [4.964, 9.688, 5.972], [10.241, 6.297, 6.767], [1.336, 2.779, 5.869], [10.368, 1.214, 13.407], [1.969, 8.132, 14.609], [9.438, 0.431, 12.233], [3.976, 3.408, 11.158], [9.907, 10.232, 10.866], [0.421, 8.656, 14.801], [9.073, 4.938, 10.378], [2.011, 4.146, 6.502], [0.882, 9.521, 11.12], [1.316, 8.785, 7.999], [4.153, 4.334, 8.453], [2.483, 3.519, 11.789], [5.995, 3.208, 6.444], [0.04, 7.7, 5.989], [4.352, 5.691, 7.594], [1.981, 7.771, 12.968], [8.368, 4.772, 12.986], [7.597, 3.036, 6.339], [9.241, 5.176, 6.1], [3.004, 10.256, 9.463], [0.874, 3.55, 11.548], [7.892, 7.925, 11.022], [9.753, 3.099, 7.81], [8.694, 9.201, 10.485], [5.626, 4.54, 5.58], [3.855, 8.33, 7.894], [4.02, 8.399, 6.264], [4.667, 7.1, 5.528], [5.421, 1.825, 5.84], [1.115, 1.322, 8.02], [5.49, -0.026, 10.531], [2.792, 3.655, 7.855], [5.012, 0.698, 8.19], [2.661, 8.774, 8.916], [3.067, 4.83, 5.46], [5.074, 3.346, 12.268], [8.626, 5.834, 9.155], [2.388, 1.622, 15.982], [9.395, 3.488, 19.495], [2.459, 2.465, 23.33], [6.037, 3.516, 19.165], [4.449, 10.081, 19.096], [6.197, 8.818, 19.081], [7.709, 8.863, 22.903], [2.457, 6.276, 21.808], [0.708, 8.864, 22.906], [0.709, 3.612, 22.905], [7.709, 7.39, 21.515], [9.428, 0.849, 19.686], [0.708, 10.114, 21.321], [0.427, 0.679, 17.654], [0.709, 2.141, 21.516], [5.96, 7.718, 23.329], [0.709, 4.864, 21.323], [5.715, 7.208, 17.978], [9.456, 10.157, 23.277], [5.828, 7.855, 16.164], [2.452, 6.02, 19.604], [3.841, 8.366, 18.154], [9.457, 2.465, 23.329], [6.071, 2.322, 15.483], [4.209, 8.863, 22.906], [7.707, 2.14, 21.515], [5.99, 2.197, 17.4], [5.958, 6.276, 21.807], [9.662, 6.495, 15.786], [2.372, 3.435, 19.487], [5.905, 5.966, 19.707], [9.053, 8.744, 16.63], [2.458, 7.716, 23.332], [9.255, 8.799, 19.224], [5.957, 1.027, 21.805], [9.458, 7.716, 23.331], [5.984, 0.808, 19.724], [2.957, 9.291, 15.056], [4.206, 4.862, 21.324], [0.518, 9.944, 19.164], [7.708, 10.114, 21.32], [2.466, 6.921, 17.694], [4.206, 10.113, 21.322], [4.899, 0.348, 17.347], [2.456, 10.158, 23.28], [2.458, 1.028, 21.806], [0.709, 7.391, 21.516], [9.458, 1.028, 21.804], [5.958, 2.467, 23.33], [5.958, 4.908, 23.282], [1.037, 8.308, 18.163], [0.598, 3.239, 17.588], [7.708, 3.612, 22.906], [4.208, 2.14, 21.516], [9.504, 6.033, 19.65], [4.208, 7.389, 21.519], [7.706, 4.863, 21.322], [2.455, 4.907, 23.282], [7.678, 4.712, 19.151], [9.458, 6.277, 21.807], [7.708, 10.121, 19.26], [4.225, 5.763, 17.632], [4.09, 2.951, 17.742], [2.23, 2.001, 17.788], [4.194, 4.435, 19.208], [9.458, 4.906, 23.279], [2.508, 0.434, 19.365], [9.384, 2.175, 17.961], [5.959, 10.158, 23.279], [0.694, 4.556, 19.256], [9.612, 7.201, 17.901], [4.208, 3.612, 22.907], [7.163, 5.822, 15.062], [2.16, 6.827, 15.599], [0.724, 5.478, 15.762], [0.711, 5.814, 17.67], [7.156, 10.082, 15.35], [5.559, 6.595, 10.23], [9.334, 1.373, 14.619], [3.682, 1.394, 13.992], [1.29, 0.568, 13.576], [7.882, 3.48, 17.424], [1.306, 10.619, 15.456], [7.647, 6.308, 17.791], [4.295, 9.143, 16.277], [7.365, 2.379, 13.063]]}, "run_times": ["melt and quench of 2 cells with the learned potential PET-MAD, 64 runs (158 atoms): 1,966 to 4,964 s each on 4 vCPUs (AMD EPYC, Intel Xeon).", "r²SCAN relaxation, 126 runs (158 atoms): 101 to 1,729 s each on 16 vCPUs (AMD EPYC, Intel Xeon).", "HSE06 single point, 4 runs (158 atoms): 410 to 620 s each on 16 vCPUs (AMD EPYC)."]}